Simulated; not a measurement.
{"formula": "ZrPd2Pt", "space_group": "Cmcm", "property": "relaxed structure and formation energy", "method": {"name": "r²SCAN", "program": "our DFT code", "known_error": "On alloys and other crystals with few anions or none in our tests, it missed measured formation enthalpies by 0.05 eV per atom and volumes by 1.5% on average. Its competing phases and elements may have used any of our builds. Put on one zero, their energies agreed within 0.13 meV per atom in nine of ten, but about one magnetic run in fifty ended in another state."}, "notes": ["A learned potential took the relaxation's first steps, and DFT finished it. No distortion of lower symmetry was looked for, except any that an order of spins or orbitals brings, so the crystal may be unstable against one.", "The values with spin–orbit coupling rest on a further run, with no atom moved. All the others leave it out. In our tests on six compounds, our DFT code and VASP differed by 0.01 eV per atom on average in the coupling's effect on the formation energy.", "The hull is built from a list of measured and predicted phases of these elements, in the same method. Most of those were relaxed by a learned potential and then loosely by DFT, which in a few left the potential's cell as it was.", "In our tests the cohesive energies of 22 transition metals missed by 0.4 eV per atom on average, and a compound carries its elements' errors in proportion.", "The states at the Fermi level are averaged over about 0.1 eV.", "The formation energy is relative to ω-Zr (lower in r²SCAN than its usual form), fcc Pd (ferromagnetic in r²SCAN, unlike the real metal; the moments lower that metal by about 10 meV per Pd atom) and fcc Pt.", "Our list of phases has no other structure of this formula, so none was compared."], "structure": {"cell": {"a": 5.636, "b": 9.832, "c": 4.652}, "sites": [["Zr", "4c", 0, 0.1699, 0.25], ["Pd", "8g", 0.2471, 0.4202, 0.25], ["Pt", "4c", 0, 0.6661, 0.25]], "relaxed_in": "r²SCAN", "before_relaxation": {"source": "a calculated one from the Alexandria database", "space_group": "Cmcm", "cell": {"a": 5.686, "b": 9.919, "c": 4.687}, "sites": [["Zr", "4c", 0, 0.1699, 0.25], ["Pd", "8g", 0.2471, 0.4199, 0.25], ["Pt", "4c", 0, 0.6661, 0.25]]}}, "values": {"formation_energy_eV_per_atom": -0.946, "energy_above_hull_meV_per_atom": 0, "cohesive_energy_eV_per_atom": 5.84, "band_gap_eV": 0.0, "states_at_fermi_level_per_eV_per_atom": 0.28, "unenhanced_sommerfeld_coefficient_mJ_per_K2_per_mol_of_atoms": 0.66, "density_g_per_cm3": 12.86, "volume_Å3_per_atom": 16.11, "magnetic_order": "none", "formation_energy_with_spin_orbit_eV_per_atom": -0.932, "band_gap_with_spin_orbit_eV": 0.0, "states_at_fermi_level_with_spin_orbit_per_eV_per_atom": 0.28, "dimensions_of_bonding": 3, "is_polar": false, "nearest_neighbours_Å": {"Pd–Pd": 2.79, "Pd–Pt": 2.79, "Zr–Pt": 2.82}, "neighbours": {"Zr": "4 Pt (2 at 2.82 and 2 at 2.83 Å) and 8 Pd (2 at 2.83, 2 at 2.84 and 4 at 2.87 Å) [anticuboctahedron]", "Pd": "4 Pd (1 at 2.79, 2 at 2.81 and 1 at 2.85 Å), 4 Pt (1 at 2.79, 2 at 2.84 and 1 at 2.88 Å) and 4 Zr (1 at 2.83, 1 at 2.84 and 2 at 2.87 Å) [anticuboctahedron]", "Pt": "8 Pd (2 at 2.79, 4 at 2.84 and 2 at 2.88 Å) and 4 Zr (2 at 2.82 and 2 at 2.83 Å) [anticuboctahedron]"}, "shortest_distances_of_other_pairs_Å": {"Zr–Zr": 3.98}, "lowest_mixture_of_other_formulas": [{"formula": "ZrPd3", "space_group": "P6_3/mmc", "share_of_atoms": 0.5, "formation_energy_eV_per_atom": -0.847, "structure_is_from": "the Materials Project"}, {"formula": "ZrPdPt2", "space_group": "P4/mmm", "share_of_atoms": 0.5, "formation_energy_eV_per_atom": -1.035, "structure_is_from": "OQMD"}], "energy_above_that_mixture_meV_per_atom": -5}, "notes_on_the_results": {"notes": ["The relaxed crystal is itself among the listed phases, one from OQMD.", "No lower state came from starting with parallel spins.", "Its electrons could fill whole bands, but these overlap the next by at least 1.28 eV."]}, "run_times": {"relaxation_and_ground_state": ["The learned potential PET-MAD, first guess at the structure, which DFT may not use (8 atoms): 10 s on 4 vCPUs (Intel Xeon).", "Our DFT code, r²SCAN single point, 5 runs (8 atoms): from 12 s (240 k-points, light settings) to 24 s (720 k-points) on 4 vCPUs (Intel Xeon), summing to 87 s.", "Our DFT code, r²SCAN relaxation, 2 runs (8 atoms): 11 s (300 k-points, 5 steps) and 14 s (720 k-points, 4 steps) on 16 vCPUs (AMD EPYC).", "Our DFT code, r²SCAN single point with band energies (8 atoms, 336 k-points, bands at 283 k-points): 12 s on 16 vCPUs (AMD EPYC).", "Our DFT code, r²SCAN single point with density of states (8 atoms, 175 k-points, 1,400-point k-mesh for the density of states): 8 s on 16 vCPUs (AMD EPYC).", "Our DFT code, r²SCAN+SOC single point with density of states (8 atoms, 175 k-points, 1,400-point k-mesh for the density of states): 16 s on 16 vCPUs (Intel Xeon).", "Together these used 23 vCPU-minutes."]}}